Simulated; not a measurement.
{"formula": "Ti4GeN2", "space_group": "Cmcm", "property": "plasma frequency and Fermi velocity", "method": {"name": "r²SCAN", "program": "The DFT code and BoltzTraP2 26.3.1", "known_error": "In our tests on 28 metals, its plasma frequencies missed the measured ones by 13% in the median and were mostly too high, most of all in the magnets Fe and FeSn, at 1.7 and 2.6 times the measured."}, "notes": ["BoltzTraP2 interpolated the bands from 574 irreducible k-points. The sums over the Fermi surface are at 300 K, without spin–orbit coupling. The plasma frequency is Drude's, unscreened. All electrons are taken to have one mean free path λ, which isn't calculated. Correlations that make electrons heavier are left out."], "structure": {"cell": {"a": 3.183, "b": 10.197, "c": 10.617}, "sites": [["Ti", "4a", 0, 0, 0], ["Ti", "4c", 0, 0.4168, 0.25], ["Ti", "8f", 0, 0.2594, 0.6042], ["Ge", "4c", 0, 0.109, 0.25], ["N", "8f", 0, 0.3658, 0.0612]], "relaxed_in": "r²SCAN", "starting_structure": "a calculated one from the Alexandria database"}, "values": {"plasma_frequency_eV": 2.93, "rms_fermi_velocity_1e5_m_per_s": 3.01, "resistivity_times_mean_free_path_1e-16_ohm_m2": 18.3, "lowest_plasma_frequency_eV": 2.07, "highest_plasma_frequency_eV": 3.7, "resistivity_times_mean_free_path_along_best_axis_1e-16_ohm_m2": 11.5, "resistivity_times_mean_free_path_along_worst_axis_1e-16_ohm_m2": 35.8}, "ground_state": {"method": "r²SCAN", "program": "dft", "energy_above_hull_meV_per_atom": 46, "magnetic_order": "none"}, "notes_on_the_results": {"notes": ["The plasma frequency is 3.70 eV along a, 2.80 along c and 2.07 along b, with a root mean square of 2.93. On their own k-mesh, these sums have 0.45 states per eV and atom at the Fermi level.", "The resistivity times λ is 11.5 × 10⁻¹⁶ Ω m² along a, 20.3 along c and 35.8 along b, with a harmonic mean of 18.3."]}, "run_times": {"this_property": ["r²SCAN single point with band energies, 5 runs (14 atoms, 288 k-points): from 33 s (bands at 96 k-points) to 41 s (bands at 574 k-points) on 4 vCPUs, summing to 3.0 min.", "BoltzTraP2, band interpolation and Boltzmann transport, 3 runs (14 atoms, 8 bands): from 3 s (96 irreducible k-points) to 6 s (574 irreducible k-points) on 4 vCPUs (AMD EPYC), summing to 13 s.", "Together these used 13 vCPU-minutes."]}}